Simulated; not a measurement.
{"formula": "RuO2", "space_group": "P4_2/mnm", "property": "dilute substitutional solute", "of": {"solute": "Ti", "on_the_site_of": "Ru"}, "method": {"name": "r²SCAN supercell, relaxed in a fixed cell and corrected for its strain", "program": "dft", "known_error": "In pure non-magnetic metals, plain r²SCAN missed 22 measured heats of solution by 0.13 eV on average and up to 0.5, 32 changes of volume by 0.6 Å³ and up to 3.8, with transition metals' the worst, and 18 bindings with a vacancy by 0.07 eV and up to 0.2, and all three heats at saturation were 0.3 to 0.7 eV too high; no compound was checked; no magnet was checked in this functional."}, "notes": ["One atom of Ti took the place of one of Ru in an antiferromagnetic supercell of 72 atoms that repeats every 9.3 Å, and the atoms were relaxed in the fixed cell.", "No site between the atoms was calculated. Each relaxation kept its starting symmetry, so a lower form with less would have been missed. Zero-point motion and the entropy of vibrations are left out.", "The remaining notes are on the crystal's structure and ground state.", "Without a U, r²SCAN can turn an insulating oxide or halide with moments into a metal.", "r²SCAN can give a metal moments that are too large, or that the real one lacks, and can choose the wrong order."], "caution": "The crystal's structure or ground state is in some doubt; see the notes after the results.", "values": {"replaces": "Ru", "heat_of_solution_from_its_element_eV": -7.23, "chemical_potential_of_the_replaced_atom_for_that_heat_from_its_element_eV": -1.38, "heat_of_solution_at_saturation_eV": 0.55, "change_of_volume_Å3_per_solute_atom": 0.3}, "structure": {"cell": {"a": 4.497, "c": 3.111}, "sites": [["Ru", "2a", 0, 0, 0], ["O", "4f", 0.3045, 0.3045, 0]], "relaxed_in": "r²SCAN", "starting_structure": "a measured one from the Crystallography Open Database"}, "ground_state": {"method": "r²SCAN", "program": "dft", "energy_above_hull_meV_per_atom": 0, "magnetic_order": "antiferromagnetic"}, "notes_on_the_results": {"notes": ["Its heat of solution on Ru is −7.23 eV, counted from ω-Ti (space group P6/mmm, lower in r²SCAN than its usual form), so dissolving it gives off heat. That is for the growth of the host that favours the solute most, with a chemical potential, counted from the element at 0 K, of −1.38 eV for Ru, in equilibrium with O₂ gas at 1000 K and 1 bar. At saturation the heat on Ru is 0.55 eV, with chemical potentials, counted from the elements at 0 K, of −6.40 eV for Ti and 0.00 eV for Ru, in equilibrium with solid TiO₂ from the Materials Project. The higher that is, the less dissolves there. The other elements' sites weren't calculated, and may be cheaper.", "Relaxing moves the nearest atoms: 6 O by 0.01 Å inwards on average. By the cell's stress and the host's bulk modulus, each atom of Ti would swell the crystal by 0.3 Å³, or 3% of a mean atom's volume. The Ti has next to no moment.", "The remaining notes are on the crystal's structure and ground state.", "The ground state leaves out spin–orbit coupling, which is strong on Ru, and can change or remove the moments, and with them the order and any gap."]}, "run_times": {"this_property": ["Choice of a supercell: 2 s on 16 vCPUs (AMD EPYC).", "r²SCAN single point, 6 runs (spin-polarised): from 39 s (6 atoms, 2,520 k-points) to 6.7 min (72 atoms, 210 k-points) on 16 vCPUs, summing to 11 min.", "r²SCAN relaxation in a fixed cell, 2 runs (72 atoms, 3×3×3 k-mesh, spin-polarised): 73 s (4 steps) and 98 s (5 steps) on 16 vCPUs (AMD EPYC).", "Together these used 3.8 vCPU-hours.", "Its runs, timed or not, include those on the perfect crystal, but not any shared ones behind its elements' energies and its competing phases."]}}